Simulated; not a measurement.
{"formula": "CaAcAl3O7", "space_group": "P2_1", "property": "spin–orbit splittings at the band edges", "method": {"name": "r²SCAN with spin–orbit coupling", "program": "dft", "known_error": "In our tests on 11 semiconductors with no atom heavier than tellurium, r²SCAN's split-off energies were typically 5% under the measured ones (in Carrier and Wei, arXiv:cond-mat/0403409), while its gaps are usually too narrow, and its spin splittings have had only one test against measurement (Sakano et al., arXiv:1205.3005)."}, "notes": ["The bands, and so the gap, were made self-consistent with spin–orbit coupling, with no atom moved.", "Coordinates of k are in the reciprocal axes of the conventional cell.", "The remaining notes are on the crystal's structure and ground state.", "The gap in r²SCAN is typically 20 to 30% too narrow, by our tests."], "values": {"r²SCAN_gap_without_the_coupling_eV": 4.75, "r²SCAN_gap_with_the_coupling_eV": 4.71, "valence_top_at": "near k = (0.5, 0.12, −0.5)", "conduction_bottom_at": "Γ", "valence_spin_splitting_meV": 21, "valence_spin_splitting_coefficient_α_eV_Å": 0.11, "conduction_spin_splitting_meV": 0, "conduction_spin_splitting_coefficient_α_eV_Å": "under 0.05"}, "structure": {"cell": {"a": 5.225, "b": 7.884, "c": 7.857, "beta": 90.77}, "sites": [["Ca", "2a", 0.0192, 0, 0.4167], ["Al", "2a", 0.4602, 0.4755, 0.8783], ["Al", "2a", 0.4641, 0.1889, 0.5935], ["Al", "2a", 0.4984, 0.8309, 0.7563], ["Ac", "2a", 0.0028, 0.6675, 0.0987], ["O", "2a", 0.2039, 0.6846, 0.3966], ["O", "2a", 0.2085, 0.9653, 0.1136], ["O", "2a", 0.3068, 0.6719, 0.846], ["O", "2a", 0.3119, 0.408, 0.0711], ["O", "2a", 0.3157, 0.2289, 0.3964], ["O", "2a", 0.316, -0.0001, 0.6694], ["O", "2a", 0.3232, 0.3435, 0.7248]], "relaxed_in": "r²SCAN", "starting_structure": "a guess, made by putting other elements into another crystal's structure, and relaxing or resizing it with learned potentials"}, "ground_state": {"method": "r²SCAN", "program": "dft", "energy_above_hull_meV_per_atom": 3, "magnetic_order": "none"}, "notes_on_the_results": {"notes": ["Without the coupling, neither edge is a threefold level that lies clear of the other bands, so no split-off energy is given.", "Spins at the valence edge: the band's two branches lie 21 meV apart. The edge lies 0.100 Å⁻¹ from the zone-boundary point k = (0.5, 0, −0.5), where time reversal makes them meet, and 5.8 meV higher than the band there. Near that point they part by 2αk, with a linear coefficient α of 0.11 eV Å along [0 1 0], under 0.05 roughly along [3 0 −1], and next to nothing at right angles to both. The spins point towards the point or away from it, in a radial pattern. Their component along any one axis makes up at most 84% of their squared length, with each direction of k weighted by its splitting squared. Rashba's pattern makes up 8% of the spins' squared length, with the same weights.", "Spins at the conduction edge: the band's two branches lie within 1 meV of each other. Near Γ they have no splitting that is linear in k, or one with a coefficient under 0.05 eV Å. The fit gives about 0.009, which is too small to be resolved here."]}, "run_times": {"this_property": ["r²SCAN+SOC single point with band energies (24 atoms, 24 k-points, with a search for the band edges over many further k-points): 20 min on 16 vCPUs (Intel Xeon)."]}}